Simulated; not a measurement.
{"formula": "NiTiO3", "space_group": "R-3", "property": "the electronic and static permittivities, Born charges and optical vibrations at Γ", "method": {"name": "the dielectric response, starting from the crystal as relaxed in r²SCANh", "program": "our DFT code", "run_in": "r²SCAN, with HSE06's ε∞", "as_run": ["A magnet's response isn't set up here in r²SCANh, so the crystal was relaxed again in r²SCAN. Its cell is then 0.3% larger, and its gap on the k-mesh is 2.37 eV."], "in_general": "Perturbation theory gives the electronic permittivity and, except in most magnets, the Born charges. Where it can't take the ground state's functional, another stands in. Harmonic vibrations give the ions' part. Against measurements, r²SCAN's electronic permittivity was typically 5% off (HSE06's 2%), at worst 31% high or 66% low, and the top frequency 3%. Across 120 crystals, r²SCAN's static permittivity was typically 4% off below 20, and 21% above. Our DFT code gives the electrons' response and force constants. A repeat uses VASP. Our own scripts take slopes where runs give only forces or Berry phases, impose symmetry and sum rules, find the modes, and apply Gonze and Lee's formulas.", "caveats": ["Our DFT code calculated the vibrations at Γ and the Born charges in r²SCAN, from the forces and the Berry phases with atoms moved, for the relaxed crystal, in its magnetic order. Perturbation theory here doesn't take that functional with spin, so the electronic permittivity is HSE06's, on the same structure. In our tests HSE06's electronic permittivity was 5% below the measured one in MnO, and 7 to 25% below PBEsol+U's in four oxides."]}, "notes": ["A magnet's response isn't set up here in r²SCANh, so the crystal was relaxed again in r²SCAN. Its cell is then 0.3% larger, and its gap on the k-mesh is 2.37 eV.", "Our DFT code calculated the vibrations at Γ and the Born charges in r²SCAN, from the forces and the Berry phases with atoms moved, for the relaxed crystal, in its magnetic order. Perturbation theory here doesn't take that functional with spin, so the electronic permittivity is HSE06's, on the same structure. In our tests HSE06's electronic permittivity was 5% below the measured one in MnO, and 7 to 25% below PBEsol+U's in four oxides."], "values": {"electronic_permittivity": "5.17 (in HSE06, on the structure from r²SCAN)", "static_permittivity": 19.1, "refractive_index": "2.273 (in HSE06, on the structure from r²SCAN)", "birefringence": "0.153 (in HSE06, on the structure from r²SCAN)", "lowest_optical_vibration_at_Γ_in_cm⁻¹": "195 (in r²SCAN)", "highest_vibration_at_Γ_without_the_longitudinal_shift_in_cm⁻¹": "695 (in r²SCAN)", "highest_vibration_at_Γ_with_the_longitudinal_shift_in_cm⁻¹": 799}, "structure": {"cell": {"a": 5.015, "c": 13.734}, "sites": [["Ni", "6c", 0, 0, 0.1502], ["Ti", "6c", 0, 0, 0.3564], ["O", "18f", 0.0157, 0.7009, 0.2532]], "relaxed_in": "r²SCANh", "starting_structure": "a measured one from the Crystallography Open Database"}, "notes_on_the_results": {"notes": ["Electronic permittivity ε∞, with the ions held: 5.40 in the plane of a and b and 4.71 along c, with a mean of 5.17. Well below the gap and above the vibrations, the mean gives a refractive index of 2.273, and the birefringence is 0.153, with the lower index for a field along c.", "Born charges in e, as means over directions: Ni +2.23, Ti +5.27 (principal values +4.04, +5.88 and +5.88), O −2.50 (principal values −3.77, −2.39 and −1.33).", "Static permittivity, with the ions free and the cell held: 21.7 in the plane of a and b and 13.8 along c, with a mean of 19.1. Of the 13.9 that the ions add to the mean, 6.56 comes from the vibration at 308 cm⁻¹ (kinetic energy 79% O and 16% Ni), 2.08 from that at 544 cm⁻¹ (87% O and 13% Ti) and 1.67 from that at 283 cm⁻¹ (54% Ni and 43% O). The lowest vibration that adds 0.1 or more is at 236 cm⁻¹ (47% Ti and 44% Ni), and adds 0.80. The polar vibrations' mean frequency, weighted by what each adds and taken over inverse squares, is 333 cm⁻¹.", "Optical vibrations at Γ, without the longitudinal shift, run from 195 to 695 cm⁻¹, and number 27. The lowest one's kinetic energy is 81% Ni and 17% Ti, and the highest one's 98% O. With the field that a long polar wave brings, the highest frequency in any direction is 799 cm⁻¹, and that vibration's kinetic energy is 69% O and 29% Ti.", "For comparison, the crystal was relaxed again and calculated wholly in PBEsol, with a U of 6.2 eV on Ni. Its volume there is 0.5% larger. That gives a mean electronic permittivity of 5.96 and a static one of 20.1, with the lowest vibration at 191 cm⁻¹."]}, "run_times": {"this_calculation": ["Our DFT code, r²SCAN single point (20 atoms, 49 k-points, spin-polarised): 15 s on 4 vCPUs (Intel Xeon).", "Our DFT code, r²SCAN single point (20 atoms, 242 k-points, spin-polarised): 18 s on 16 vCPUs (Intel Xeon).", "Our DFT code, r²SCAN relaxation (20 atoms, 49 k-points, spin-polarised, 5 steps): 21 s on 16 vCPUs (AMD EPYC).", "Our DFT code, r²SCAN single point with band energies, 3 runs (20 atoms, 242 k-points, spin-polarised): from 22 s (bands at 15 k-points) to 33 s (bands at 47 k-points) on 16 vCPUs, summing to 80 s.", "Our DFT code, r²SCAN finite-difference Γ-point phonons with their ground state (20 atoms, 81 k-points, spin-polarised): 18 min on 16 vCPUs (Intel Xeon).", "Our DFT code, r²SCAN single point with Berry-phase polarisation, 11 runs (20 atoms, 6×6×6 k-mesh, spin-polarised): 88 s to 4.5 min each on 16 vCPUs, summing to 33 min.", "Our DFT code, HSE06 single point (20 atoms, 25 k-points, spin-polarised): 53 s on 16 vCPUs (AMD EPYC).", "Our DFT code, HSE06 DFPT permittivity and Born charges with their ground state (20 atoms, 25 k-points, spin-polarised): 16 min on 16 vCPUs (AMD EPYC).", "Our DFT code, PBEsol+U single point (20 atoms, 49 k-points, spin-polarised): 14 s on 4 vCPUs (Intel Xeon).", "Our DFT code, PBEsol+U single point (20 atoms, 242 k-points, spin-polarised): 10 s on 16 vCPUs (AMD EPYC).", "Our DFT code, PBEsol+U relaxation (20 atoms, 49 k-points, spin-polarised, 6 steps): 22 s on 16 vCPUs (Intel Xeon).", "Our DFT code, PBEsol+U single point with band energies, 3 runs (20 atoms, 242 k-points, spin-polarised): from 15 s (bands at 48 k-points) to 21 s (bands at 31 k-points) on 16 vCPUs, summing to 51 s.", "Our DFT code, PBEsol+U DFPT Γ-point phonons, permittivity and Born charges with their ground state (20 atoms, 49 k-points, 128-point k-mesh for the field's response in a reduced basis, spin-polarised): 11 min on 16 vCPUs (Intel Xeon).", "Together these used 22 vCPU-hours."]}}